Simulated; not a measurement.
{"formula": "Mg3Au4Ga2", "space_group": "C2/m", "property": "electric field gradients and quadrupole couplings", "method": {"name": "r²SCAN", "program": "dft", "known_error": "These runs use's own PAW data, which differ from the ground state's."}, "notes": ["The gradients are for atoms at rest. Vzz is the tensor's principal value of largest size. A coupling is the size of eQVzz/h, for the isotope's tabulated quadrupole moment Q (Stone, IAEA, INDC(NDS)-0833, 2021). A site's number counts its element's sites in the structure's order.", "Spin–orbit coupling is left out, which can move the gradients at and beside Au. In our tests it moved some heavy elements' by next to nothing, and Bi's in Bi₂Se₃ by over half."], "caution": "Some of these results are doubtful; see the notes after them.", "structure": {"cell": {"a": 10.161, "b": 4.422, "c": 8.432, "beta": 121.61}, "sites": [["Mg", "2a", 0, 0, 0], ["Mg", "4i", 0.3449, 0, 0.3176], ["Au", "4i", 0.066, 0, 0.3904], ["Au", "4i", 0.2856, 0, 0.9306], ["Ga", "4i", 0.369, 0, 0.6982]], "relaxed_in": "r²SCAN", "starting_structure": "a calculated one from the Alexandria database"}, "values": {"sites": {"Mg1": {"Vzz_1e21_V_per_m2": -0.34, "asymmetry": 0.94, "isotope": "25Mg", "quadrupole_coupling_size_MHz": 1.64, "highest_NQR_line_MHz": 0.438}, "Mg2": {"Vzz_1e21_V_per_m2": 0.85, "asymmetry": 0.06, "isotope": "25Mg", "quadrupole_coupling_size_MHz": 4.11, "highest_NQR_line_MHz": 1.23}, "Au1": {"Vzz_1e21_V_per_m2": 21.1, "asymmetry": 0.25, "Vzz_axis": "towards a neighbouring Ga", "isotope": "197Au", "quadrupole_coupling_size_MHz": 279, "highest_NQR_line_MHz": 141}, "Au2": {"Vzz_1e21_V_per_m2": 22.5, "asymmetry": 0.25, "Vzz_axis": "at 86° to its shortest bond (to Ga)", "isotope": "197Au", "quadrupole_coupling_size_MHz": 298, "highest_NQR_line_MHz": 150}, "Ga": {"Vzz_1e21_V_per_m2": 10.9, "asymmetry": 0.15, "isotope": "69Ga", "quadrupole_coupling_size_MHz": 45.2, "highest_NQR_line_MHz": 22.7}}}, "ground_state": {"method": "r²SCAN", "program": "dft", "energy_above_hull_meV_per_atom": 35, "magnetic_order": "none"}, "notes_on_the_results": {"notes": ["By Löwdin's projections in the DFT code, Au1's d orbitals hold 9.69 electrons, and dxy + dx²−y² − (dxz + dyz)/2 − dz² is −0.03, with z along the axis of Vzz; Au2's d orbitals hold 9.74 electrons, and dxy + dx²−y² − (dxz + dyz)/2 − dz² is −0.04, with z along the axis of Vzz. These counts move charge from anions to cations, so they compare only between sites with like neighbours, and to about 0.03 electron. A positive imbalance makes Vzz more positive, but uneven p orbitals, which aren't counted, often outweigh it.", "The gradient at Au1 and Au2 is less sure than the known error says. Those of linear gold(I) were 11 to 38% too small, and those of square-planar gold(III) up to 1.9 mm/s off, most of all where the measured one is near zero.", "At Mg1, Mg2 and Ga, a coarser mesh of k-points may change the gradient by up to a quarter, or by 0.04 × 10²¹ V/m² where it is small.", "Where the asymmetry is near 1, Vzz's sign and axis say little."]}, "run_times": {"this_property": ["r²SCAN single point with electric field gradients (9 atoms, 2,560 k-points): 35 s on 16 vCPUs (Intel Xeon).", "r²SCAN single point with electric field gradients on a coarser k-mesh as a check (9 atoms, 1,344 k-points): 2.8 min on 4 vCPUs (Intel Xeon).", "r²SCAN single point (9 atoms, 576 k-points): 11 s on 16 vCPUs (AMD EPYC).", "Together these used 23 vCPU-minutes."]}}